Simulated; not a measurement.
{"reaction": "ZrCp2(NEtMe)2 → ZrCp2(NEtMe) + NEtMe", "what": "Loss of NEtMe from bis(cyclopentadienyl)bis(ethylmethylamido)zirconium as a radical, in the gas", "ligands": {"Cp": "cyclopentadienyl", "NEtMe": "ethylmethylamido"}, "about": "Each species is calculated as one uncharged molecule in vacuum, in its lowest form found, whatever its form in a real solid, liquid or vapour. Molecules are chosen to fill series, and some have never been made.", "series": ["Loss of NEtMe from MCp2(NEtMe)2 as a radical, in the gas", "Loss of X from ZrCp2X2 as a radical, in the gas", "Loss of NEtMe from Zr(NEtMe)ₙCp₄₋ₙ as a radical, in the gas"], "method": {"program": "The DFT code, in Gaussian basis sets, with all electrons and scalar relativity (X2C).", "structures": "Shapes, conformers and spins were searched with the learned potential OrbMol-v2. The lowest few of each spin were then relaxed in PBE0-D3(BJ), which also gave the harmonic vibrations. That used x2c-TZVPPall on C and H, and the energies' basis on other atoms.", "energies": "Single points on those structures, each with a search for lower electronic states, in x2c-TZVPPall (quadruple zeta from K on) with added diffuse functions, and with no counterpoise correction. Open shells are unrestricted, and so is a singlet where that lowers it. Each species has the spin that is lowest in ωB97M-V, which is the main method. ωB97M(2) is a double hybrid. Its second-order term can fail badly for a partly filled d shell, above all in the first row.", "thermal_terms": "An ideal gas at 1 bar, of rigid rotors with PBE0-D3(BJ)'s unscaled harmonic vibrations. The entropy of modes under about 100 cm⁻¹ is damped by Grimme's formula. Only one conformer counts, so entropies and free energies of floppy molecules are rough. All the methods share these terms, and the spin–orbit shift.", "charges_and_bond_orders": "Intrinsic charges and spin populations come from the DFT code's own form of intrinsic atomic orbitals, and bond orders are Wiberg–Mayer indices in similar orbitals.", "spin_orbit_coupling": "Its shift is that of self-consistent two-component PBE0, in a triple-zeta basis with spin–orbit core potentials on heavy atoms. A light degenerate radical has its first-order lowering instead, and a free F, Cl or Br atom has its hydride's shift plus that lowering (an atom's from the DFT code's built-in PBE atom)."}, "check_against_measurements": "This reaction counts as unchecked, as the check had too few cases like it. On 30 measured transition metals' bond enthalpies (nearly all to F, Cl or methyl, and none of them to Zr or Hf), ωB97M-V is off by a mean of 18 kJ/mol (4.8%), and passes the marks that were set beforehand.", "check_of_the_search": "Of 139 random reactions that were searched again, with 2.5 times the effort and other random starts, 0 of 263 species and 2 of 32 saddles came out over 4 kJ/mol lower. The largest fall in a barrier was 41 kJ/mol (13%). The reaction enthalpies moved by a mean of 0.1 kJ/mol (0.04%). That leaves out 1 whose repeat hadn't ended.", "products_less_reactants": {"enthalpy_at_298_K_kJ_per_mol": {"ωB97M-V": 289.3, "PBE0-D3(BJ)": 273.6, "r²SCAN-D4": 268.2, "ωB97M(2)": 297.8}, "agreement": "The 4 values agree on its sign. They span 30 kJ/mol, or 10% of ωB97M-V's.", "its_parts_kJ_per_mol": {"ωB97M-V electronic energy": 301.2, "spin–orbit shift": 0.0, "PBE0-D3(BJ) zero-point energy": -14.3, "heating to 298 K": 2.4}, "PBE0-D3(BJ)_entropy_at_298_K_J_per_mol_K": 227, "ωB97M-V_Gibbs_energy_at_1_bar_kJ_per_mol": {"298 K": 222, "500 K": 177, "700 K": 133}, "D3(BJ)_dispersion's_part_of_PBE0's_value_kJ_per_mol": 38.3}, "the_broken_bond_in_PBE0-D3(BJ)": {"ligand": "NEtMe", "distances_Å": {"Zr–N": 2.089}, "bond_order": 0.92, "relaxed_force_constant_N_per_m": 233, "ligand's_intrinsic_charge_e": -0.33, "ligand's_Bader_charge_e": -0.58, "electronic_energy_to_part_the_unrelaxed_fragments_kJ_per_mol": 339, "their_relaxation_afterwards_kJ_per_mol": {"the rest": -44, "the ligand": -10}}, "ceilings_on_the_rate": {"method": "A rough ceiling, as no path was searched: the equilibrium constant, times the rate at which the two products would rejoin if every collision of hard spheres 5 Å across did so, and at most kT/h. A barrier to rejoining, a change of spin or the need to line up makes the real rate lower, perhaps by powers of ten. It's the forward rate alone, in the high-pressure limit, so a small molecule at a reactor's pressure can be far slower, and a surface far faster. The rates aren't checked against measurements, and an error of 10 kJ/mol changes one 8-fold at 300 °C. The methods share their entropies, whose error can be tenfold too, and isn't in the spread.", "200 °C": {"log10_of_the_rate_per_s": {"ωB97M-V": -10.4, "PBE0-D3(BJ)": -8.7, "r²SCAN-D4": -8.1, "ωB97M(2)": -11.3}, "spread_across_methods_in_powers_of_ten": 3.3, "in_ωB97M-V": {"set_by": "the products' parting", "ΔH_kJ_per_mol": 288, "log10_of_the_prefactor_of_exp(−ΔH/RT)_per_s": 21.4}}, "300 °C": {"log10_of_the_rate_per_s": {"ωB97M-V": -4.9, "PBE0-D3(BJ)": -3.5, "r²SCAN-D4": -3.0, "ωB97M(2)": -5.7}, "spread_across_methods_in_powers_of_ten": 2.7, "in_ωB97M-V": {"set_by": "the products' parting", "ΔH_kJ_per_mol": 287, "log10_of_the_prefactor_of_exp(−ΔH/RT)_per_s": 21.2}}, "400 °C": {"log10_of_the_rate_per_s": {"ωB97M-V": -1.1, "PBE0-D3(BJ)": 0.1, "r²SCAN-D4": 0.6, "ωB97M(2)": -1.7}, "spread_across_methods_in_powers_of_ten": 2.3, "in_ωB97M-V": {"set_by": "the products' parting", "ΔH_kJ_per_mol": 286, "log10_of_the_prefactor_of_exp(−ΔH/RT)_per_s": 21.1}}}, "species": [{"species": "ZrCp2(NEtMe)2", "name": "bis(cyclopentadienyl)bis(ethylmethylamido)zirconium", "formula": "C16H26N2Zr", "spin": "singlet", "starts_relaxed": {"by the learned potential": 68, "by DFT, until clearly higher": 2}, "in_PBE0-D3(BJ)": {"bonds_to_the_centre": [{"ligand": "Cp", "count": 2, "binds": "by 5 of its 5 possible donor atoms", "distances_Å": {"Zr–C": [2.536, 2.55, 2.565, 2.582, 2.585]}, "sum_of_those_bonds'_orders": 1.1, "ligand's_intrinsic_charge_e": -0.33}, {"ligand": "NEtMe", "count": 2, "distances_Å": {"Zr–N": 2.089}, "bond_order": 0.92, "relaxed_force_constant_N_per_m": 233, "ligand's_intrinsic_charge_e": -0.33}], "angles_degrees": {"Cp–Zr–Cp": [124], "Cp–Zr–N": [106, 111], "N–Zr–N": [96]}, "centre's_charge_e": {"intrinsic": 1.31, "Bader": 2.23}, "dipole_moment_D": 0.44, "highest_filled_level_eV": -5.29, "orbital_gap_eV": 4.78, "zero_point_energy_kJ_per_mol": 1024.2, "entropy_at_298_K_J_per_mol_K": 615, "strongest_harmonic_infrared_bands_[cm⁻¹,km/mol]": [[813, 285], [1014, 198], [2957, 184], [2978, 225], [3111, 129]], "atoms_Å": "Zr 0.000 0.000 0.000; C -0.649 -1.235 2.152; C -0.550 -2.241 1.160; C 0.795 -2.335 0.773; C 1.526 -1.368 1.493; C 0.633 -0.709 2.366; H -1.555 -0.918 2.645; H -1.357 -2.847 0.780; H 1.193 -3.013 0.035; H 2.586 -1.180 1.414; H 0.889 0.085 3.050; C 1.907 0.645 -1.616; C 1.833 -0.754 -1.661; C 0.582 -1.110 -2.205; C -0.098 0.080 -2.546; C 0.710 1.163 -2.170; H 2.740 1.219 -1.244; H 2.593 -1.437 -1.314; H 0.216 -2.113 -2.362; H -1.081 0.142 -2.983; H 0.457 2.207 -2.269; C 2.546 2.719 1.487; C 1.328 2.912 0.592; N 0.298 1.917 0.776; C -0.535 2.251 1.911; H 3.276 3.519 1.339; H 3.032 1.766 1.268; H 2.267 2.715 2.543; H 0.904 3.910 0.783; H 1.655 2.923 -0.449; H -0.972 3.253 1.788; H -1.366 1.549 2.004; H 0.008 2.253 2.868; C -3.467 -1.635 -1.173; C -3.166 -0.749 0.030; N -2.075 0.174 -0.176; C -2.533 1.354 -0.876; H -4.325 -2.285 -0.980; H -3.695 -1.039 -2.058; H -2.606 -2.264 -1.407; H -2.957 -1.386 0.892; H -4.073 -0.183 0.289; H -3.358 1.833 -0.328; H -1.734 2.092 -0.961; H -2.903 1.147 -1.892"}}, {"species": "ZrCp2(NEtMe)", "name": "bis(cyclopentadienyl)(ethylmethylamido)zirconium", "formula": "C13H18NZr", "spin": "doublet", "⟨S²⟩_in_ωB97M-V": 0.753, "starts_relaxed": {"by the learned potential": 32, "by DFT, until clearly higher": 2}, "in_PBE0-D3(BJ)": {"bonds_to_the_centre": [{"ligand": "Cp", "count": 2, "binds": "by 5 of its 5 possible donor atoms", "distances_Å": {"Zr–C": [2.488, 2.504, 2.516, 2.522, 2.527]}, "sum_of_those_bonds'_orders": 1.24, "ligand's_intrinsic_charge_e": -0.36}, {"ligand": "NEtMe", "count": 1, "distances_Å": {"Zr–N": 2.098}, "bond_order": 0.96, "relaxed_force_constant_N_per_m": 238, "ligand's_intrinsic_charge_e": -0.32}], "angles_degrees": {"Cp–Zr–Cp": [132], "Cp–Zr–N": [114]}, "centre's_charge_e": {"intrinsic": 1.03, "Bader": 1.8}, "centre's_intrinsic_spin_population": 0.96, "dipole_moment_D": 0.35, "highest_filled_level_eV": -4.07, "orbital_gap_eV": 3.09, "zero_point_energy_kJ_per_mol": 732.2, "entropy_at_298_K_J_per_mol_K": 528, "strongest_harmonic_infrared_bands_[cm⁻¹,km/mol]": [[788, 123], [806, 121], [1022, 94], [2965, 63], [2973, 168]], "atoms_Å": "Zr 0.000 0.000 0.000; C 2.306 1.019 0.076; C 2.429 -0.267 0.643; C 1.680 -0.293 1.834; C 1.085 0.980 2.013; C 1.498 1.793 0.934; H 2.766 1.354 -0.841; H 2.993 -1.085 0.221; H 1.557 -1.141 2.490; H 0.482 1.289 2.853; H 1.220 2.825 0.782; C -1.682 1.825 -0.406; C -2.345 0.618 -0.718; C -1.711 0.046 -1.836; C -0.649 0.897 -2.230; C -0.654 2.007 -1.355; H -1.938 2.500 0.396; H -3.183 0.207 -0.176; H -1.966 -0.892 -2.303; H 0.000 0.753 -3.079; H 0.029 2.841 -1.396; C -2.517 -2.808 1.536; C -1.836 -2.588 0.191; N -0.504 -2.016 0.291; C 0.421 -3.044 0.723; H -2.621 -1.857 2.065; H -1.950 -3.487 2.175; H -3.512 -3.238 1.399; H -1.784 -3.549 -0.344; H -2.472 -1.940 -0.409; H 1.452 -2.701 0.683; H 0.351 -3.926 0.069; H 0.229 -3.392 1.748"}}, {"species": "NEtMe", "name": "ethylmethylaminyl radical", "formula": "C3H8N", "smiles": "CC[N]C", "spin": "doublet", "⟨S²⟩_in_ωB97M-V": 0.754}], "run_times": ["search over shapes, conformers and spins, with the learned potential OrbMol-v2, 3 runs (12 to 45 atoms): 22 to 980 s each on 4 vCPUs (AMD EPYC, Intel Xeon).", "PBE0-D3(BJ) relaxations and vibrations, in the DFT code (45 atoms): 897 s on 32 vCPUs (Intel Xeon).", "single points in four functionals, with PBE0's charges and bond orders, in the DFT code (45 atoms): 318 s on 32 vCPUs (AMD EPYC).", "PBE0-D3(BJ) relaxations and vibrations, in the DFT code (33 atoms): 1,282 s on 16 vCPUs (AMD EPYC).", "single points in four functionals, with PBE0's charges and bond orders, in the DFT code (33 atoms): 586 s on 16 vCPUs (AMD EPYC).", "PBE0-D3(BJ) relaxations and vibrations, in the DFT code (12 atoms): 32 s on 4 vCPUs (AMD EPYC).", "single points in four functionals, with PBE0's charges and bond orders, in the DFT code (12 atoms): 47 s on 4 vCPUs (AMD EPYC).", "PBE0 single points without and with spin–orbit coupling, in the DFT code, 2 runs (33 to 45 atoms): 54 to 289 s each on 16 vCPUs (AMD EPYC).", "PBE0 single points without and with spin–orbit coupling, in the DFT code (12 atoms): 33 s on 4 vCPUs (AMD EPYC).", "PBE0-D3(BJ) single points of the two unrelaxed fragments, in the DFT code (33 atoms): 32 s on 16 vCPUs (AMD EPYC)."]}